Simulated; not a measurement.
{"formula": "CsSnSb", "space_group": "P6_3mc", "property": "relaxed structure and formation energy", "method": {"name": "r²SCAN+rVV10", "program": "dft"}, "notes": ["A learned potential took the relaxation's first steps, and DFT finished it. No distortion of lower symmetry was looked for, except any that an order of spins or orbitals brings, so the crystal may be unstable against one.", "The values with spin–orbit coupling rest on a further run, with no atom moved. All the others leave it out.", "The hull is built from a list of measured and predicted phases of these elements, in the same method. Most of those were relaxed by a learned potential and then loosely by DFT, which in a few left the potential's cell as it was.", "The formation energy is relative to bcc Cs, grey Sn and rhombohedral Sb.", "With spin–orbit coupling a gap in r²SCAN+rVV10 is usually too narrow, so it needn't be nearer the real one than the gap without."], "caution": "Some of these results are doubtful; see the notes after them.", "structure": {"cell": {"a": 4.464, "c": 14.157}, "sites": [["Cs", "2b", "1/3", "2/3", 0], ["Sn", "2a", 0, 0, 0.2075], ["Sb", "2b", "1/3", "2/3", 0.3052]], "relaxed_in": "r²SCAN+rVV10", "before_relaxation": {"source": "a calculated one, made by putting other elements into a structure from the Materials Project or the Crystallography Open Database and relaxing it with the learned potential PET-OMat", "space_group": "P6_3mc", "cell": {"a": 4.6, "c": 14.067}, "sites": [["Cs", "2b", "1/3", "2/3", 0], ["Sn", "2a", 0, 0, 0.2105], ["Sb", "2b", "1/3", "2/3", 0.3078]]}}, "values": {"formation_energy_eV_per_atom": -0.453, "energy_above_hull_meV_per_atom": 0, "cohesive_energy_eV_per_atom": 2.8, "band_gap_eV": 0.46, "gap_is_direct": false, "least_direct_gap_eV": 0.51, "density_g_per_cm3": 5.08, "volume_Å3_per_atom": 40.72, "magnetic_order": "none", "formation_energy_with_spin_orbit_eV_per_atom": -0.453, "band_gap_with_spin_orbit_eV": 0.34, "least_direct_gap_with_spin_orbit_eV": 0.41, "dimensions_of_bonding": 3, "is_polar": true, "nearest_neighbours_Å": {"Sn–Sb": 2.92, "Cs–Sb": 3.77}, "neighbours": {"Cs": "3 Sb at 3.77 Å, 3 Sn at 3.91 Å and 6 Cs at 4.46 Å [1 more Sb at 4.32 Å]", "Sn": "3 Sb at 2.92 Å and 3 Cs at 3.91 Å", "Sb": "3 Sn at 2.92 Å and 3 Cs at 3.77 Å [1 more Cs at 4.32 Å]"}, "lowest_mixture_of_other_formulas": [{"formula": "Cs2SnSb2", "space_group": "Ibam", "share_of_atoms": 0.737, "formation_energy_eV_per_atom": -0.522, "structure_is_by_analogy": true}, {"formula": "Cs4Sn23", "space_group": "Pm-3n", "share_of_atoms": 0.173, "formation_energy_eV_per_atom": -0.206, "structure_is_from": "the Materials Project"}, {"formula": "CsSn3Sb3", "space_group": "Pnma", "share_of_atoms": 0.09, "formation_energy_eV_per_atom": -0.252, "structure_is_by_analogy": true}], "energy_above_that_mixture_meV_per_atom": -10}, "notes_on_the_results": {"notes": ["With a gap as narrow as this crystal's, r²SCAN+rVV10 can put the wrong valley lowest, as it does in Ge.", "Another structure of this formula, one from Alexandria in space group C2/m, lies 3 meV per atom above the crystal, which counts as a tie, and has nearly the same volume.", "The relaxed crystal is itself among the listed phases, one built by analogy with a form of KSnSb.", "No moments survive from a start with parallel spins.", "The band gap is indirect, from a point near k = (0.03, 0.02, 0) to Γ. At their nearest, the two edges' k-points lie 0.07 Å⁻¹ apart. The least direct gap lies at Γ. Here k is in the reciprocal axes of the conventional cell.", "In r²SCAN+rVV10, a gap as narrow as this crystal's is often half the real one, or less."], "on_the_method": {"known_error": "On compounds with a large volume per atom in our tests, it missed measured formation enthalpies by 0.06 eV per atom and volumes by 1.7% on average. Its competing phases and elements may have used any of our builds. Put on one zero, their energies agreed within 0.13 meV per atom in nine of ten, but about one magnetic run in fifty ended in another state."}}, "run_times": {"relaxation_and_ground_state": ["r²SCAN+rVV10 single point, 2 runs (6 atoms): 9 s (72 k-points) and 12 s (50 k-points, spin-polarised) on 4 vCPUs (Intel Xeon).", "r²SCAN+rVV10 relaxation (6 atoms, 98 k-points, 6 steps): 17 s on 4 vCPUs (Intel Xeon).", "r²SCAN+rVV10 relaxation (6 atoms, 243 k-points, 5 steps): 13 s on 16 vCPUs (Intel Xeon).", "r²SCAN+rVV10 single point with band energies, 4 runs (6 atoms, 147 k-points): from 13 s to 24 s (both of those: bands at 14 k-points) on 4 vCPUs (Intel Xeon), summing to 69 s.", "r²SCAN+rVV10+SOC single point with band energies, 2 runs (6 atoms, 72 k-points): 9 s (with a search for the band edges over many further k-points) and 15 s (bands at 10 k-points) on 16 vCPUs (Intel Xeon).", "Together these used 17 vCPU-minutes."]}}